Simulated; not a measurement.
{"reaction": "[Rh(H₂O)₆]³⁺ + C₃H₄N₂ ⇌ [Rh(C₃H₄N₂)(H₂O)₅]³⁺ + H₂O", "what": "Binding of C₃H₄N₂, to give Rh(III) with 1 × imidazole, at a net charge of +3", "ligand": {"name": "imidazole", "as_a_neutral_molecule": "C₃H₄N₂", "SMILES_without_its_movable_protons,_and_with_its_donors_numbered": "c1c[n-:1]c[n:2]1"}, "about": "An equilibrium in water at 25 °C and infinite dilution, of the sort that decides what wet etches, cleans and polishes dissolve and keep in solution. A complex here has one central atom, and is given in its lowest form found, with whatever number of bound waters that has. Ions and ligands are crossed to fill series, so many of these species would really precipitate, polymerise or react further, or form too slowly to be seen, and none of that is considered.", "series": ["Binding of C₃H₄N₂, to give M(III) with 1 × imidazole, at a net charge of +3", "Binding of L, with a charge of 0, to give Rh(III) with 1 × L, at a net charge of +3", "Binding of C₃H₄N₂, to give Rh(III) with n × imidazole, at a net charge of +3"], "method": {"solvent": "There are two models of the water, both inside a continuum. The fuller one gives each solute 12 explicit outer waters, beyond any that are bound to its centre. The other has no outer waters. The continuum has no hydrogen bonds, and hydrates small or highly charged ions too weakly, so without outer waters a reaction that neutralises charge is often too favourable by many powers of ten.", "structures": "The learned potential OrbMol-v2, with a cheap continuum and corrections from DFT, searched the number of bound waters, the donors, the protons' places, the shape and the conformation. The lowest forms were then relaxed in B3LYP-D4 by PySCF, in C-PCM water with SMD's radii, with def2-SVP on H to F, def2-TZVP on heavier atoms (less the main groups' f functions), and diffuse functions on N, chalcogens and halogens. They were ranked by their free energy in ωB97M-V, the main method, less 8 kJ/mol for each bound water, which is our estimate of its gain from outer waters. The lowest was given outer waters, as were any close second and any likely form with one or two more bound waters, which may last only among outer ones. The lowest of those was then taken, by that method and the potential's vibrations, or by DFT's own where those were in doubt. It's used in every method. The model with no outer waters uses the form from which that cluster was begun, which needn't be its own lowest. Except under its clusters, a species is described below as it is with no outer waters.", "outer_waters": "The learned potential searched about 250 arrangements of the outer waters on that form, and B3LYP-D4 relaxed the whole of the likeliest cluster in which the solute keeps its protons and ligands. Its vibrations are from one-sided differences of DFT's forces, less the potential's estimate of their anharmonic error. A solute X has the chemical potential of X(H₂O)₁₂, less that of (H₂O)₁₂ at a twelfth of the liquid's concentration. One minimum so stands for the liquid's many arrangements. Bound waters may come off as it relaxes, which leaves more than 12 outer ones, and those further ones are subtracted at water's own chemical potential. The solute's conformation isn't searched again among the waters, so it may keep an inner hydrogen bond that they would really open. A free ligand, or an ion with only water's ligands, usually has the mean of two or three independent searches. Any CCSD(T) value with outer waters is ωB97M-V's, plus what CCSD(T) changes in the reaction without them, in which each proton is for this counted as H₃O⁺ less H₂O. There is none if a species has another form among the waters.", "free_energies": "All methods share the terms for nuclear motion: a rigid rotor with B3LYP-D4's unscaled harmonic vibrations, from differences of its forces, with Grimme's free-rotor entropy for modes under about 100 cm⁻¹. Small imaginary wavenumbers, which waters' nearly free turns often give, count as real. The terms include the spin's multiplicity and the symmetry number, which for a complex and its clusters is that of its donors on the nearest ideal polyhedron, halved if it's chiral and its ligand isn't. A linear complex has the whole molecule's, if that is larger. Other forms, conformers and orbital degeneracy aren't counted. Solutes are at 1 mol/L, and water is the pure liquid.", "energies": "Final energies are single points by PySCF, in the def2-TZVPD basis with density fitting, in SMD's continuum of water at 25 °C, with SMD18's radii for Br and I and at least 2 Å for each metal. Elements past Kr have def2's scalar-relativistic core potentials, and there is no other relativity, no spin–orbit coupling and no counterpoise correction. The second continuum is C-PCM, with 1.2 times the van der Waals radii (1.32 Å for H, and at least 2.4 Å for metals) and no surface tensions. The values in a vacuum are on the same structures. There most ions with two or more negative charges don't bind their last electrons, which only the basis holds in. CCSD(T) is a composite estimate of its basis limit in a vacuum, with ωB97M-V's solvation energy added: Hartree–Fock in quadruple zeta, MP2's correlation extrapolated from triple and quadruple zeta (both by PySCF), and Psi4's DLPNO-CCSD(T) less its local MP2 in triple zeta, with its normal cut-offs, but for a tight one on pairs and looser ones on triples. The bases are jun-cc-pV(n+d)Z for H, B to F and Al to Cl, cc-pwCVnZ for the d block, and aug-cc-pwCVnZ less its highest diffuse shell for the heavier p block, with core potentials from Cu on. The d block's outer cores and the heavier p block's d shells are correlated, and other cores are frozen. On 14 small reactions of ours, the local approximation was 0.014 eV (0.6% of their mean size) from canonical CCSD(T) on average, and at most 0.04 eV (3%), and bound every complex a little too weakly.", "water": "With outer waters, a water molecule's chemical potential is the step from (H₂O)₁₂ to (H₂O)₁₃, by the means of about 16 searches of each. Without them, it's that of one molecule in the continuum, at 55.34 mol/L.", "properties": "Charges, spins and Wiberg's bond orders are of ωB97M-V's orbitals in SMD, in intrinsic atomic orbitals that are built on the free atoms' Hartree–Fock orbitals. The frontier levels are that calculation's too, where the lowest empty one is often a diffuse state, and the dipole is about the centre of mass.", "tests": "Of 464 species that were searched again with twice the starts, 13 came out over 14 kJ/mol lower with outer waters, which is 2.5 powers of ten in a constant, and 13 as much higher. The largest fall was 25 kJ/mol. Of 925 searches of outer waters on ions that had several, 1 ended over 25 kJ/mol above their middle one, or the lower of two. Such a stray is left out, but wouldn't be noticed in a complex with a ligand, which nearly always has only one. In 189 reactions with no outer waters, ωB97M-V/def2-QZVPPD was 2.9 kJ/mol from the main method on average (4.2% of their free energies' mean size). In 189 reactions with no outer waters, ωB97M-V by Psi4 was 0.9 kJ/mol from the main method on average (1.3% of their free energies' mean size).", "runs": "The runs below include those on rival forms, whose warnings needn't apply to the forms that are used."}, "results": [{"model": "with 12 outer waters", "equation": "[Rh(H₂O)₆]³⁺ + C₃H₄N₂ ⇌ [Rh(C₃H₄N₂)(H₂O)₅]³⁺ + H₂O", "known_error": "Against 553 binding constants that were measured, or follow from measured constants, ωB97M-V's values with 12 outer waters were 2.5 powers of ten off on average (50% of their mean size), with a mean error of +1.8. The other methods' average misses were: PBE0-D3(BJ) 3.3, r²SCAN-D4 2.9, CCSD(T) 2.5 (on 131). Between like-charged cases that differ only in the ion or the ligand, the 2741 changes were off by 67% of their measured mean size, and 92% of the 1754 of a power of ten or more had the right sign. Within one oxidation state, the 2708 changes were off by 67% of their measured mean size, and 92% of the 1736 of a power of ten or more had the right sign. The check of ωB97M-V, whose marks were 2 powers of ten, 50% and 85%, was missed. For the 270 with a ligand that we class, like this one, as binding by one donor, the mean error was +0.3, with a standard deviation of 1.9. For the 24 with this ligand, the mean error was +1.0, with a standard deviation of 1.2. Too few have this case's charges or this ion to give an error for those.", "scatter": "Independent searches of one solute's outer waters scatter by about 6 kJ/mol, which here is a standard deviation of about 1.3 in the value.", "log₁₀ K of binding": {"ωB97M-V": 11.8, "PBE0-D3(BJ)": 12.3, "r²SCAN-D4": 12.1, "CCSD(T)": 13.3}, "agreement": "The 4 methods agree in sign, and span 1.5, or 13% of ωB97M-V's value. They share the structures and the model of the water, whose errors aren't in that spread."}, {"model": "with no outer waters", "equation": "[Rh(H₂O)₆]³⁺ + C₃H₄N₂ ⇌ [Rh(C₃H₄N₂)(H₂O)₅]³⁺ + H₂O", "known_error": "Against 553 binding constants that were measured, or follow from measured constants, ωB97M-V's values with no outer waters were 9.3 powers of ten off on average (185% of their mean size), with a mean error of +9.3. The other methods' average misses were: PBE0-D3(BJ) 10.0, r²SCAN-D4 10.1, LC-ωPBE-D3(BJ) 10.4, CCSD(T) 9.1 (on 188). Between like-charged cases that differ only in the ion or the ligand, the 2741 changes were off by 121% of their measured mean size, and 93% of the 1754 of a power of ten or more had the right sign. Within one oxidation state, the 2708 changes were off by 120% of their measured mean size, and 93% of the 1736 of a power of ten or more had the right sign. The check of ωB97M-V, whose marks were 2 powers of ten, 50% and 85%, was missed. For the 270 with a ligand that we class, like this one, as binding by one donor, the mean error was +6.9, with a standard deviation of 5.1. For the 24 with this ligand, the mean error was +1.2, with a standard deviation of 1.1. Too few have this case's charges or this ion to give an error for those.", "log₁₀ K of binding": {"ωB97M-V": 13.4, "PBE0-D3(BJ)": 14.4, "r²SCAN-D4": 14.0, "LC-ωPBE-D3(BJ)": 15.1, "CCSD(T)": 14.9}, "agreement": "The 5 methods agree in sign, and span 1.7, or 13% of ωB97M-V's value. They share the structures and the model of the water, whose errors aren't in that spread.", "in_another_continuum": {"ωB97M-V in C-PCM": 16.6}}], "free_energy's_parts_kJ_per_mol": {"ωB97M-V energy in a vacuum": -294.3, "ωB97M-V SMD solvation": 203.9, "B3LYP-D4 nuclear motion, with spin and symmetry": 13.9, "total with no outer waters": -76.5, "ωB97M-V change to the model with outer waters": 8.9, "total with 12 outer waters": -67.6}, "species": [{"species": "[Rh(H₂O)₆]³⁺", "spin": "singlet", "spins_tried": ["singlet"], "coordination_number": 6, "shape": "octahedral", "bonds_to_the_centre": [{"donor": "H₂O", "B3LYP-D4_lengths_Å": [2.039, 2.039, 2.04, 2.04, 2.041, 2.042], "ωB97M-V_bond_orders": [0.37, 0.37, 0.37, 0.37, 0.37, 0.37]}], "ωB97M-V_charges_e": {"Rh": 1.47, "H₂O, on average": 0.26}, "most_positive_proton": {"on": "O", "ωB97M-V_charge_e": 0.458, "B3LYP-D4_bond_length_Å": 0.976}, "ωB97M-V_levels_eV": {"highest filled": -11.937, "lowest empty": -0.807}, "ωB97M-V_dipole_D": 5.54, "ωB97M-V_SMD_solvation_energy_kJ_per_mol": -2022.3, "CCSD_T1_diagnostic": 0.0169, "B3LYP-D4_zero_point_energy_kJ_per_mol": 412.5, "symmetry_number": 24, "searched": {"relaxations by the learned potential": 264, "constitutions ranked by DFT": 4, "forms that DFT began to relax": 5}, "its_clusters_with_outer_waters": [{"hydrogen_bonds_given_to_the_outer_waters": 12, "hydrogen_bonds_taken_from_them": 3, "ωB97M-V_charge_on_them_e": 1.0, "B3LYP-D4_bonds_to_the_centre_Å": {"H₂O": [2.039, 2.041, 2.051, 2.056, 2.058, 2.059]}, "ωB97M-V_chemical_potential_less_that_with_no_outer_waters_kJ_per_mol": -100.4}, {"hydrogen_bonds_given_to_the_outer_waters": 12, "hydrogen_bonds_taken_from_them": 4, "ωB97M-V_charge_on_them_e": 0.99, "B3LYP-D4_bonds_to_the_centre_Å": {"H₂O": [2.039, 2.042, 2.045, 2.051, 2.061, 2.067]}, "ωB97M-V_chemical_potential_less_that_with_no_outer_waters_kJ_per_mol": -102.0}, {"hydrogen_bonds_given_to_the_outer_waters": 12, "hydrogen_bonds_taken_from_them": 3, "ωB97M-V_charge_on_them_e": 1.0, "B3LYP-D4_bonds_to_the_centre_Å": {"H₂O": [2.043, 2.046, 2.048, 2.051, 2.059, 2.06]}, "ωB97M-V_chemical_potential_less_that_with_no_outer_waters_kJ_per_mol": -105.0}]}, {"species": "C₃H₄N₂", "spin": "singlet", "the_ligands'_movable_protons_are_on": {"ring N": 1}, "most_positive_proton": {"on": "N", "ωB97M-V_charge_e": 0.364, "B3LYP-D4_bond_length_Å": 1.018}, "ωB97M-V_most_negative_donor's_charge_e": -0.49, "ωB97M-V_levels_eV": {"highest filled": -8.855, "lowest empty": 1.302}, "ωB97M-V_dipole_D": 5.42, "ωB97M-V_SMD_solvation_energy_kJ_per_mol": -39.2, "CCSD_T1_diagnostic": 0.0121, "B3LYP-D4_zero_point_energy_kJ_per_mol": 186.9, "symmetry_number": 1, "searched": {"relaxations by the learned potential": 132, "constitutions ranked by DFT": 1, "forms that DFT began to relax": 1}, "its_clusters_with_outer_waters": [{"hydrogen_bonds_given_to_the_outer_waters": 1, "hydrogen_bonds_taken_from_them": 1, "ωB97M-V_charge_on_them_e": -0.06, "ωB97M-V_chemical_potential_less_that_with_no_outer_waters_kJ_per_mol": 12.3}, {"hydrogen_bonds_given_to_the_outer_waters": 1, "hydrogen_bonds_taken_from_them": 2, "ωB97M-V_charge_on_them_e": -0.07, "ωB97M-V_chemical_potential_less_that_with_no_outer_waters_kJ_per_mol": 14.3}, {"hydrogen_bonds_given_to_the_outer_waters": 1, "hydrogen_bonds_taken_from_them": 2, "ωB97M-V_charge_on_them_e": -0.08, "ωB97M-V_chemical_potential_less_that_with_no_outer_waters_kJ_per_mol": 11.4}]}, {"species": "[Rh(C₃H₄N₂)(H₂O)₅]³⁺", "spin": "singlet", "spins_tried": ["singlet"], "coordination_number": 6, "shape": "octahedral", "opposite_each_other": ["H₂O and H₂O", "H₂O and H₂O", "H₂O and ring N of C₃H₄N₂"], "bonds_to_the_centre": [{"donor": "ring N of C₃H₄N₂", "B3LYP-D4_lengths_Å": [1.993], "ωB97M-V_bond_orders": [0.54]}, {"donor": "H₂O", "B3LYP-D4_lengths_Å": [2.045, 2.046, 2.046, 2.047, 2.098], "ωB97M-V_bond_orders": [0.36, 0.36, 0.36, 0.36, 0.27]}], "ωB97M-V_charges_e": {"Rh": 1.4, "C₃H₄N₂": 0.4, "H₂O, on average": 0.24}, "the_ligands'_movable_protons_are_on": {"ring N": 1}, "most_positive_proton": {"on": "O", "ωB97M-V_charge_e": 0.456, "B3LYP-D4_bond_length_Å": 0.976}, "ωB97M-V_levels_eV": {"highest filled": -9.703, "lowest empty": -0.674}, "ωB97M-V_dipole_D": 9.42, "ωB97M-V_SMD_solvation_energy_kJ_per_mol": -1826.8, "CCSD_T1_diagnostic": 0.0163, "B3LYP-D4_zero_point_energy_kJ_per_mol": 539.0, "symmetry_number": 4, "searched": {"relaxations by the learned potential": 176, "constitutions ranked by DFT": 3, "forms that DFT began to relax": 7}, "B3LYP-D4_harmonic_wavenumbers_cm⁻¹": "29i 48 86 89 119 132 166 170 181 195 205 206 218 226 238 271 285 318 418 458 466 472 473 602 621 653 668 686 688 690 707 750 814 854 856 867 886 890 928 936 976 1079 1101 1143 1221 1288 1380 1466 1551 1590 1602 1602 1611 1613 1624 3282 3292 3299 3585 3681 3683 3686 3691 3704 3751 3756 3756 3758 3775", "B3LYP-D4_atoms_Å": "Rh 0.000 0.000 0.000; C -0.029 4.032 -1.038; C 0.179 3.013 -0.147; N -0.125 1.826 -0.789; C -0.507 2.110 -2.033; N -0.456 3.440 -2.205; H 0.090 5.108 -0.942; H 0.517 3.044 0.885; H -0.811 1.395 -2.794; O 1.864 0.480 0.698; O -0.826 0.689 1.740; O 0.828 -0.678 -1.742; O -1.869 -0.426 -0.716; O 0.102 -1.909 0.865; H -0.698 3.925 -3.069; H 1.845 0.927 1.565; H 2.446 -0.295 0.809; H -1.657 1.183 1.612; H -1.039 -0.035 2.358; H 1.674 -0.246 -1.964; H 1.014 -1.636 -1.722; H -1.868 -0.708 -1.650; H -2.311 -1.139 -0.219; H 0.992 -2.164 1.169; H -0.188 -2.624 0.270", "its_clusters_with_outer_waters": [{"hydrogen_bonds_given_to_the_outer_waters": 10, "hydrogen_bonds_taken_from_them": 3, "ωB97M-V_charge_on_them_e": 0.85, "B3LYP-D4_bonds_to_the_centre_Å": {"ring N of C₃H₄N₂": [1.999], "H₂O": [2.038, 2.04, 2.063, 2.064, 2.1]}, "ωB97M-V_chemical_potential_less_that_with_no_outer_waters_kJ_per_mol": -89.9}], "the_first_cluster's_B3LYP-D4_atoms_Å": "Rh 0.000 0.000 0.000; C 0.732 4.057 -0.666; C 0.724 2.946 0.135; N 0.241 1.888 -0.612; C -0.037 2.338 -1.833; N 0.253 3.649 -1.890; H 1.032 5.083 -0.473; H 1.024 2.832 1.171; H -0.430 1.754 -2.659; O 1.818 0.086 0.973; O -0.960 0.711 1.682; O 0.966 -0.612 -1.687; O -1.754 -0.063 -1.040; O -0.270 -1.967 0.684; H 0.134 4.237 -2.714; H 1.737 0.553 1.858; H 2.121 -0.850 1.168; H -1.674 1.379 1.432; H -1.447 -0.028 2.141; H 1.869 -0.187 -1.715; H 1.112 -1.606 -1.761; H -1.758 -0.724 -1.789; H -2.553 -0.251 -0.469; H 0.615 -2.338 0.958; H -0.655 -2.596 0.005; O -3.849 -0.377 0.569; H -3.491 -0.875 1.338; H -4.641 -0.851 0.274; O 3.539 -3.934 -0.577; H 3.677 -4.880 -0.406; H 4.398 -3.605 -0.886; O 1.298 1.374 3.220; H 1.405 0.859 4.035; H 0.353 1.288 2.980; O 2.750 -3.225 3.945; H 3.693 -3.303 4.161; H 2.374 -4.088 4.181; O 1.341 -3.180 -2.085; H 2.124 -3.522 -1.596; H 0.548 -3.606 -1.695; O -1.207 -3.645 -1.126; H -1.631 -3.106 -1.840; H -1.828 -4.349 -0.889; O -2.246 -1.465 2.527; H -2.295 -1.828 3.425; H -1.562 -1.977 2.044; O -1.879 -1.836 -3.020; H -2.685 -1.803 -3.557; H -1.119 -1.949 -3.652; O 0.306 -2.346 -4.538; H 0.774 -1.556 -4.849; H 0.846 -2.683 -3.790; O -2.974 2.251 1.012; H -2.807 2.714 0.176; H -3.523 1.474 0.769; O 2.232 -2.484 1.377; H 2.457 -2.793 2.289; H 2.765 -3.015 0.741; O 3.247 0.726 -1.397; H 4.088 0.265 -1.535; H 3.086 0.686 -0.433"}], "run_times": ["a search by a learned potential (OrbMol-v2, with a cheap continuum), with single points by B3LYP-D4 in C-PCM water in PySCF, 3 runs (3 to 19 atoms): 18 to 146 s each on 8 vCPUs (AMD EPYC).", "relaxation of the likeliest forms by B3LYP-D4 in C-PCM water, in PySCF, 2 runs (19 to 25 atoms): 352 to 1,558 s each on 8 vCPUs (AMD EPYC).", "a search by a learned potential (OrbMol-v2, with a cheap continuum), with single points and forces by B3LYP-D4 in C-PCM water in PySCF, 2 runs (19 to 25 atoms): 122 to 424 s each on 8 vCPUs (AMD EPYC).", "relaxation of the likeliest forms by B3LYP-D4 in C-PCM water, in PySCF, 2 runs (3 to 9 atoms): 17 to 33 s each on 4 vCPUs (AMD EPYC).", "vibrations by B3LYP-D4 in C-PCM water, in PySCF, 2 runs (3 to 9 atoms): 5 to 77 s each on 4 vCPUs (AMD EPYC).", "def2-TZVPD single points in PySCF, in four functionals in SMD water, and in ωB97M-V also in C-PCM and a vacuum, 9 runs (3 to 25 atoms): 11 to 1,519 s each on 4 vCPUs (AMD EPYC).", "vibrations by B3LYP-D4 in C-PCM water, in PySCF, 2 runs (19 to 25 atoms): 204 to 724 s each on 16 vCPUs (AMD EPYC).", "a search of outer waters by a learned potential (OrbMol-v2, with a cheap continuum), 7 runs (45 to 61 atoms): 498 to 1,158 s each on 32 vCPUs (AMD EPYC, Intel Xeon).", "relaxation with outer waters by B3LYP-D4 in C-PCM water, in PySCF, 7 runs (45 to 61 atoms): 362 to 949 s each on 16 vCPUs (AMD EPYC, Intel Xeon).", "vibrations with outer waters by B3LYP-D4 in C-PCM water, in PySCF, 12 runs (45 to 61 atoms): 1,220 to 2,696 s each on 32 vCPUs (AMD EPYC, Intel Xeon).", "def2-TZVPD single points in PySCF, in three functionals in SMD water, 6 runs (45 to 55 atoms): 519 to 1,508 s each on 16 vCPUs (AMD EPYC, Intel Xeon).", "def2-TZVPD single points in PySCF, in three functionals in SMD water (61 atoms): 1,296 s on 32 vCPUs (AMD EPYC)."]}